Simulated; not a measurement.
{"formula": "Li4ReO5", "space_group": "P-1", "property": "effective masses", "method": {"name": "r²SCAN without spin–orbit coupling or phonons, as the bare bands' conductivity masses, averaged over each edge's carriers at 300 K", "program": "The DFT code and BoltzTraP2 26.3.1"}, "notes": ["A carrier's mass is the harmonic mean over directions.", "The distance to the next band is the least at one k-point, among the states within 0.1 eV of the edge.", "A density-of-states mass is that of one band with both spins which would hold as many carriers.", "Spin–orbit coupling on its heavy atoms can change the masses markedly.", "The moments are held in their order, which a real crystal may have lost at 300 K. Another order, even of nearly the same energy, can halve or double a heavy mass.", "Values are capped at 50 mₑ. A heavier mass is only rough, and the interpolation's noise can make it far too light.", "Coordinates of k are in the reciprocal axes of the conventional cell.", "The remaining notes are on the crystal's structure and ground state.", "The magnetic orders were compared without spin–orbit coupling, which is strong on Re, and can change which is lowest.", "r²SCAN can choose the wrong magnetic order, or give one to a crystal that really has none."], "caution": "Some of these results are doubtful; see the notes after them.", "structure": {"cell": {"a": 4.993, "b": 5.075, "c": 7.726, "alpha": 108.19, "beta": 101.16, "gamma": 101.53}, "sites": [["Li", "1a", 0, 0, 0], ["Li", "1f", 0.5, 0, 0.5], ["Li", "2i", 0.0811, 0.1916, 0.6891], ["Li", "2i", 0.2028, 0.4039, 0.4048], ["Li", "2i", 0.2938, 0.5849, 0.0996], ["Re", "2i", 0.3928, 0.789, 0.7869], ["O", "2i", 0.0803, 0.6205, 0.8496], ["O", "2i", 0.1658, 0.805, 0.5651], ["O", "2i", 0.2803, 0.0049, 0.2425], ["O", "2i", 0.362, 0.1829, 0.9575], ["O", "2i", 0.4446, 0.4292, 0.6599]], "relaxed_in": "r²SCAN", "starting_structure": "a calculated one from the Open Quantum Materials Database"}, "values": {"electron_mass_mₑ": 4.1, "electron_masses_by_direction_mₑ": {"at 3° from [11−1]": 2.4, "at 19° from [111]": 3.9, "at 18° from [1−10]": 17}, "electron_density_of_states_mass_mₑ": 2.7, "effective_density_of_conduction_states_at_300_K_per_cm3": 1.1e+20, "conduction_bottom_at": "zone-boundary point k = (0.5, 0, −0.5)", "distance_to_the_next_conduction_band_of_its_spin_eV": 0.14, "distance_to_the_conduction_bottom_of_the_other_spin_eV": 0.34, "hole_mass_mₑ": 13, "hole_masses_by_direction_mₑ": {"at 10° from [101]": 6.8, "at 14° from the normal to the ac plane": 14, "at 25° from a": "over 50"}, "hole_density_of_states_mass_mₑ": 8.9, "effective_density_of_valence_states_at_300_K_per_cm3": 6.7e+20, "valence_top_at": "near k = (0.32, 0.12, 0.2)", "distance_to_the_next_valence_band_of_its_spin_eV": 0.0, "distance_to_the_valence_top_of_the_other_spin_eV": 2.46}, "ground_state": {"method": "r²SCAN", "program": "dft", "energy_above_hull_meV_per_atom": 15, "magnetic_order": "ferromagnetic", "kind_of_order_is_decided_in_this_method": false}, "notes_on_the_results": {"notes": ["Holes, whose edge lies at a point near k = (0.32, 0.12, 0.2): 6.85 mₑ at 10° from [101], 13.6 at 14° from the normal to the ac plane and 53 at 25° from a, with a harmonic mean of 12.6. Their density-of-states mass, that of one band with both spins which would hold as many carriers as all their valleys do, is 8.95 mₑ. At the edge's own wavevector, the next band of its spin lies 0.15 eV lower. Among the states within 0.1 eV of the edge, that vertical distance falls to zero. The other spin's edge lies about 2.46 eV lower.", "The gap of these bands, 0.46 eV, is well under HSE06's, 1.68, but HSE06 can overstate the gaps of such compounds, so either may be the nearer.", "The real crystal may be a metal, without these band edges.", "The remaining notes are on the crystal's structure and ground state.", "The magnetic order is undecided, since the lowest states are too close to rank with confidence.", "The gap depends on the order: in r²SCAN and on the same k-points, another state, with opposed spins and no net moment, has a gap that is 0.16 eV wider.", "Without a U, the gap in r²SCAN of a compound with moments on an open d shell can be several times too narrow."], "on_the_method": {"known_error": "We have no test on magnets or on bands as narrow as its electrons' and holes', whose masses depend strongly on the functional, and whose real carriers often hop as small polarons."}}, "run_times": {"this_property": ["r²SCAN single point with band energies, 5 runs (20 atoms, 270 k-points, spin-polarised): from 16 s (bands at 305 k-points) to 45 s (bands at 170 k-points) on 16 vCPUs, summing to 2.3 min.", "BoltzTraP2, band interpolation and Boltzmann transport (20 atoms, 7 bands, 435 irreducible k-points): 7 s on 4 vCPUs (Intel Xeon).", "Together these used 37 vCPU-minutes."]}}